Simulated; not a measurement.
{"formula": "ZnScAlS4", "space_group": "Imma", "property": "relaxed structure and formation energy", "method": {"name": "r²SCAN", "program": "dft", "known_error": "On compounds other than oxides and halides in our tests, it missed measured formation enthalpies by 0.06 eV per atom and volumes by 1.6% on average. Its competing phases and elements may have used any of our builds. Put on one zero, their energies agreed within 0.13 meV per atom in nine of ten, but about one magnetic run in fifty ended in another state."}, "notes": ["A learned potential took the relaxation's first steps, and DFT finished it. No distortion of lower symmetry was looked for, except any that an order of spins or orbitals brings, so the crystal may be unstable against one.", "The hull is built from a list of measured and predicted phases of these elements, in the same method. Most of those were relaxed by a learned potential and then loosely by DFT, which in a few left the potential's cell as it was.", "In our tests the cohesive energies of 22 transition metals missed by 0.4 eV per atom on average, and a compound carries its elements' errors in proportion.", "A label such as S1 counts that element's sites, in the structure's order.", "Our list of phases has no other structure of this formula, so none was compared.", "The gap in r²SCAN is typically 20 to 30% too narrow, by our tests."], "structure": {"cell": {"a": 7.251, "b": 7.246, "c": 10.311}, "sites": [["Zn", "4e", 0, 0.25, 0.6263], ["Sc", "4c", 0.25, 0.25, 0.25], ["Al", "4a", 0, 0, 0], ["S", "8h", 0, 0.0051, 0.2365], ["S", "8i", 0.2276, 0.25, 0.0012]], "relaxed_in": "r²SCAN", "before_relaxation": {"source": "a calculated one from the Alexandria database", "space_group": "Imma", "cell": {"a": 7.286, "b": 7.294, "c": 10.382}, "sites": [["Zn", "4e", 0, 0.25, 0.6266], ["Sc", "4c", 0.25, 0.25, 0.25], ["Al", "4a", 0, 0, 0], ["S", "8h", 0, 0.0061, 0.236], ["S", "8i", 0.2268, 0.25, 0.0017]]}}, "values": {"formation_energy_eV_per_atom": -1.488, "energy_above_hull_meV_per_atom": 38, "cohesive_energy_eV_per_atom": 4.48, "band_gap_eV": 1.44, "gap_is_direct": true, "least_direct_gap_eV": 1.44, "density_g_per_cm3": 3.26, "volume_Å3_per_atom": 19.35, "magnetic_order": "none", "dimensions_of_bonding": 3, "is_polar": false, "nearest_neighbours_Å": {"Zn–S": 2.33, "Al–S": 2.44, "Sc–S": 2.54}, "neighbours": {"Zn": "4 S (2 at 2.33 and 2 at 2.37 Å) [ZnS₄ tetrahedron, angles 105 to 113°]", "Sc": "6 S (4 at 2.54 and 2 at 2.57 Å) [ScS₆ octahedron, angles 84 to 96°]", "Al": "6 S (2 at 2.44 and 4 at 2.45 Å) [AlS₆ octahedron, angles 85 to 95°]", "S1": "1 Zn at 2.33 Å, 1 Al at 2.44 Å and 2 Sc at 2.54 Å", "S2": "1 Zn at 2.37 Å, 2 Al at 2.45 Å and 1 Sc at 2.57 Å"}, "shortest_distances_of_other_pairs_Å": {"Al–Al": 3.62, "Sc–Sc": 3.63, "Sc–Al": 3.63}, "lowest_mixture_of_other_formulas": [{"formula": "ZnAl2S4", "space_group": "Fd-3m", "share_of_atoms": 0.5, "formation_energy_eV_per_atom": -1.204, "structure_is_from": "the Materials Project"}, {"formula": "Sc2S3", "space_group": "Fddd", "share_of_atoms": 0.357, "formation_energy_eV_per_atom": -2.197, "structure_is_from": "the Materials Project"}, {"formula": "ZnS", "space_group": "F-43m", "share_of_atoms": 0.143, "formation_energy_eV_per_atom": -0.982, "structure_is_from": "the Materials Project"}], "energy_above_that_mixture_meV_per_atom": 38}, "notes_on_the_results": {"notes": ["Through its 4 S, Zn shares corners with 6 Sc and 6 Al. Through its 6 S, Sc shares edges with 2 Sc and 4 Al, and corners with 6 Zn. Through its 6 S, Al shares edges with 4 Sc and 2 Al, and corners with 6 Zn.", "The formation energy is relative to hcp Zn, hcp Sc (ferromagnetic in r²SCAN, unlike the real metal; the moments lower that metal by about 40 meV per Sc atom), fcc Al and orthorhombic S₈.", "No moments survive from a start with parallel spins.", "The band gap is direct, at Γ."]}, "run_times": {"relaxation_and_ground_state": ["The learned potential PET-MAD, first guess at the structure, which DFT may not use (14 atoms): 17 s on 4 vCPUs (AMD EPYC).", "r²SCAN single point, 2 runs (14 atoms): 17 s (5×5×5 k-mesh) and 19 s (48 k-points, spin-polarised) on 4 vCPUs (AMD EPYC).", "r²SCAN relaxation (14 atoms, 48 k-points, 3 steps): 20 s on 4 vCPUs (AMD EPYC).", "r²SCAN single point with band energies (14 atoms, 48 k-points, bands at 63 k-points): 7 s on 16 vCPUs (AMD EPYC).", "r²SCAN single point with band energies (14 atoms, 48 k-points, bands at 4 k-points): 11 s on 4 vCPUs (AMD EPYC).", "Together these used 7.5 vCPU-minutes."]}}